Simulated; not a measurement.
{"formula": "NaBi2OsO6", "space_group": "R3", "property": "magnetic ordering temperature, exchange couplings and magnons", "method": {"name": "r²SCAN linear response, with a classical Monte Carlo", "program": "The DFT code and UppASD 6.0.2", "known_error": "On insulators it came within a fifth of the measured ordering temperature for 10 of 16 in our first test, but within a quarter for only 3 of 11 in a second, where it gave 0.5 to 5 times the measured one."}, "notes": ["These values belong to the calculated collinear order, which may well not be the real one, and another order would have others.", "The spins are turned slightly, with all the electrons free to relax, and the energy is mapped on E = −Σ J e·e over pairs of unit vectors, so a positive J favours parallel spins.", "The response is on a k-mesh of 64 points, with 212 empty bands and a smearing of 0.05 eV.", "The model leaves out anisotropy, which can hold a collinear order against a small gain.", "The Curie–Weiss temperature is much rougher than an ordering temperature, and can have the wrong sign where couplings compete.", "A coupling's neighbours are the number of such pairs that an atom of its first site has, on average.", "With the same couplings, quantum spins S would have mean-field and Curie–Weiss temperatures (S + 1)/S times as large as these classical ones.", "An element's sites are numbered as they come in the structure.", "The values leave out spin–orbit coupling.", "The remaining notes are on the crystal's structure and ground state.", "With spin–orbit coupling a gap in r²SCAN is usually too narrow, so it needn't be nearer the real one than the gap without.", "The magnetic orders were compared without spin–orbit coupling, which is strong on Os, and can change which is lowest.", "r²SCAN can choose the wrong magnetic order, or give one to a crystal that really has none."], "caution": "Some of these results are doubtful; see the notes after them.", "values": {"neel_temperature_K": null, "mean_field_temperature_K": null, "curie_weiss_temperature_K": -303, "model_keeps_the_order": false, "magnon_bandwidth_meV": null, "mean_spins_with_what_they_induce_μB": {"Os": 2.83}, "chief_couplings": [{"pair": "Os–Os", "distance_Å": 5.75, "neighbours": 6, "spins": "67% opposed", "J_meV": -9.2}, {"pair": "Os–Os", "distance_Å": 5.83, "neighbours": 6, "spins": "67% opposed", "J_meV": -3.8}, {"pair": "Os–Os", "distance_Å": 9.96, "neighbours": 6, "spins": "67% opposed", "J_meV": -0.13}]}, "structure": {"cell": {"a": 5.753, "c": 14.374}, "sites": [["Na", "3a", 0, 0, 0], ["Bi", "3a", 0, 0, 0.2203], ["Bi", "3a", 0, 0, 0.7253], ["Os", "3a", 0, 0, 0.5137], ["O", "9b", 0.0337, 0.7558, 0.6023], ["O", "9b", 0.0791, 0.3419, 0.1119]], "relaxed_in": "r²SCAN", "starting_structure": "a calculated one from the Alexandria database"}, "ground_state": {"method": "r²SCAN", "program": "dft", "energy_above_hull_meV_per_atom": 35, "magnetic_order": "antiferromagnetic"}, "notes_on_the_results": {"notes": ["In this calculation it is an insulator. The moment on O2 (0.13 μB) counts as induced, and not as a spin.", "All of one atom's couplings add up to: Os +25.3 meV. In such a sum each counts as positive where it favours this order. The model fades them out between 7 and 14 Å, and each sum is of the faded ones, though the chief couplings are given whole. Pairs that the crystal's symmetry relates have different couplings in this order, which no Heisenberg model on a rigid lattice would give. One cause may be that the order strains the cell, so that the pairs' lengths differ from those listed by up to 0.03 Å. The couplings are therefore averaged, and then add up to: Os +26.0 meV. In the model, parallel spins lie 52 meV per spin above this order, with the structure held.", "Cooled in UppASD, the model ends in a spiral or canted state, 1.3 meV per spin below this order. That gain is 9.0% of the cooled state's energy. In that state the Os–Os pairs at 5.75 Å that are parallel in this order have a mean cosine of 0.00, and the Os–Os pairs at 5.75 Å that are opposed in this order have a mean cosine of −0.71. That is for the averaged couplings. With those that were calculated, a small turn lowers this order's energy.", "In a classical Monte Carlo (UppASD) the cooled state orders at 37 K, against 111 K in mean field. Since that state isn't the collinear order that was calculated, neither of its temperatures is given as a value. Couplings from small turns may not hold so far from the calculated order, so they suggest only that turning some spins would lower it. In one direction the order has next to no stiffness, so the Monte Carlo's figure depends much on the shape of the sample that was simulated, and isn't given as a value.", "The remaining notes are on the crystal's structure and ground state.", "In its magnetic order, a distortion strains the crystal by up to 0.3% and shifts atoms by up to 0.02 Å, which is averaged out in the structure that is given.", "Without a U, the gap in r²SCAN of a compound with moments on an open d shell can be several times too narrow."]}, "run_times": {"this_property": ["r²SCAN single point (20 atoms, 60 k-points, spin-polarised, light settings): 17 s on 16 vCPUs (Intel Xeon).", "r²SCAN single point with exchange couplings (20 atoms, 64 k-points, spin-polarised): 8.9 min on 16 vCPUs (Intel Xeon).", "UppASD, classical Heisenberg Monte Carlo temperature scan with the model's ground state (2 spins and 78 couplings per cell, supercells of some thousands of spins): 46 s on 16 vCPUs (AMD EPYC).", "Together these used 2.7 vCPU-hours."]}}